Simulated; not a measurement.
{"formula": "DyAgSe2", "space_group": "P2_12_12_1", "property": "surface energy and band edges", "of": {"face": "(0 0 1)", "termination": "Se, with DyAg at 1.37 Å, Se at 2.75 Å and Se at 3.47 Å beneath it as cut"}, "method": {"name": "r²SCAN on a slab, with HSE06 for the band edges that are marked so", "program": "our DFT code", "known_error": "In our tests on ten faces, ionisation energies were on average 0.4 eV off in HSE06 and 0.8 in r²SCAN, and up to 1.1 and 1.7 too low (MgO), and seven faces' affinities 0.3 and 0.4 eV off on average, and up to 0.9 and 1.2; the surface energy is untested."}, "notes": ["The cut breaks 6.9 Ag–Se (2.71 Å) and 6.9 Dy–Se (2.85 Å) bonds per nm², for the two new faces together.", "The band edges leave out the 4f levels of Dy, which may really lie in the gap and set the ionisation energy or the affinity.", "The slab is bare and stoichiometric. A learned potential (PET-OMat) chose its cut and starting positions, from which r²SCAN relaxed it, with its middle held. A reconstruction may have been missed.", "The remaining notes are on the crystal's structure and ground state.", "A real form can lie above another if it is made at high pressure or temperature. DFT can also misrank two forms, as r²SCAN puts rutile above anatase, and hcp Co above bcc.", "Dy is calculated as trivalent, with its 4f electrons held in the core, so their moment and levels are left out. Its PAW file is pslibrary's, regenerated with an added f projector that was set by agreement with VASP.", "r²SCAN puts Cu's and Ag's filled d levels too high, so such a compound's gap is typically 0.6 to 1.1 eV too narrow, and can close."], "caution": "Some of these results are doubtful; see the notes after them.", "values": {"surface_energy_J_per_m2": 0.52, "ionisation_energy_eV": 5.97, "electron_affinity_eV": 4.4, "ionisation_energy_hse06_eV": 6.29, "electron_affinity_hse06_eV": 4.29, "gap_at_face_eV": 1.57, "tensile_surface_stress_averaged_over_directions_N_per_m": 0.3, "outer_atoms_move_out_from_slab_middle_A": {"Se": 0.08}}, "structure": {"cell": {"a": 4.233, "b": 6.807, "c": 13.758}, "sites": [["Ag", "4a", 0.0056, 0.2061, 0.3739], ["Dy", "4a", 0.2268, 0.7058, 0.3724], ["Se", "4a", 0.2276, 0.5893, 0.7261], ["Se", "4a", 0.2328, 0.9906, 0.526]], "relaxed_in": "r²SCAN", "starting_structure": "a calculated one from the Materials Project", "slab": {"atoms": 32, "thickness_A": 27.5, "surface_cell": {"a": 4.23, "b": 6.81, "gamma": 90.0}}}, "ground_state": {"method": "r²SCAN", "program": "our DFT code", "energy_above_hull_meV_per_atom": 10, "magnetic_order_without_4f_moments": "none"}, "notes_on_the_results": {"notes": ["Relaxing forms new Ag–Se bonds of 2.95 Å in place of severed ones.", "It moves Ag atoms by up to 1.3 Å, so the values are of a face that has rearranged, and may no longer end as it was cut.", "Another cut of this face gives 0.53 J/m².", "The remaining notes are on the crystal's structure and ground state.", "The crystal lies 10 meV per atom above another structure of this formula, one built by analogy with a form of DyAgTe₂, in space group P-42_1m."]}, "run_times": {"this_property": ["The learned potential PET-OMat, first guess at the structure, which DFT may not use (16 atoms): 8 s on 4 vCPUs (Intel Xeon).", "The learned potential PET-OMat, screening and relaxations of candidate slabs, 3 runs (at most 128 atoms): from 76 s (1 face) to 6.2 min (13 faces) on 16 vCPUs, summing to 9.2 min.", "Our DFT code, r²SCAN relaxation in a fixed cell, 8 runs (cell with vacuum): from 16 s (16 atoms, 12 k-points, 5 steps) to 2.2 min (48 atoms, 8 k-points, 6 steps) on 16 vCPUs, summing to 7.9 min.", "Our DFT code, r²SCAN single point, 9 runs: from 26 s (16 atoms, 6 k-points, cell with vacuum) to 50 s (32 atoms, 3 k-points, cell with vacuum) on 4 vCPUs (Intel Xeon), summing to 6.0 min.", "Our DFT code, r²SCAN single point, 6 runs (cell with vacuum): from 30 s (32 atoms, 10 k-points) to 78 s (48 atoms, 10 k-points) on 16 vCPUs (Intel Xeon), summing to 5.0 min.", "Our DFT code, r²SCAN single point with band energies, 4 runs (cell with vacuum): from 45 s (32 atoms, 15 k-points, bands at 26 k-points) to 2.1 min (48 atoms, 10 k-points, bands at 21 k-points) on 16 vCPUs, summing to 5.4 min.", "Our DFT code, r²SCAN single point with band energies, 2 runs (16 atoms, bands at 1 k-point): 27 s (24 k-points) and 29 s (30 k-points) on 4 vCPUs (Intel Xeon).", "Our DFT code, HSE06 single point with band energies (16 atoms, 24 k-points, bands at 2 k-points): 2.2 min on 16 vCPUs (AMD EPYC).", "Our DFT code, HSE06 single point, 4 runs (cell with vacuum): from 2.1 min (16 atoms, 6 k-points) to 17 min (32 atoms, 3 k-points) on 16 vCPUs, summing to 39 min.", "Together these used 19 vCPU-hours.", "These runs were for 4 cuts of its faces together."]}}